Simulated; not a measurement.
{"formula": "C2H5Cu2N5O5S", "space_group": "P2_1/c", "property": "effective masses", "method": {"name": "r²SCAN+rVV10 without spin–orbit coupling or phonons, as the bare bands' conductivity masses, averaged over each edge's carriers at 300 K", "program": "The DFT code and BoltzTraP2 26.3.1"}, "notes": ["A carrier's mass is the harmonic mean over directions.", "The distance to the next band is the least at one k-point, among the states within 0.1 eV of the edge.", "The moments are held in their order, which a real crystal may have lost at 300 K. Another order, even of nearly the same energy, can halve or double a heavy mass.", "Values are capped at 50 mₑ. A heavier mass is only rough, and the interpolation's noise can make it far too light.", "Coordinates of k are in the reciprocal axes of the conventional cell.", "The remaining notes are on the crystal's structure and ground state.", "r²SCAN binds monovalent Cu in oxides too weakly against divalent Cu and the metal, by about 0.1 eV for each Cu atom in our test against measurement. So it makes Cu₂O unstable against CuO and Cu, though the real one is stable.", "Without a U, the gap in r²SCAN+rVV10 of a compound with moments on an open d shell can be several times too narrow.", "r²SCAN+rVV10 can choose the wrong magnetic order, or give one to a crystal that really has none."], "caution": "Some of these results are doubtful; see the notes after them.", "values": {"electron_mass_mₑ": 14, "electron_masses_by_direction_mₑ": {"at 12° from a": 9.3, "along b": 12, "at 12° from the normal to the ab plane": 46}, "electron_density_of_states_mass_mₑ": 9.6, "effective_density_of_conduction_states_at_300_K_per_cm3": 7.5e+20, "conduction_bottom_at": "Γ", "distance_to_the_next_conduction_band_of_its_spin_eV": 0.0, "hole_mass_mₑ": 15, "hole_masses_by_direction_mₑ": {"at 10° from a": 8.3, "along b": 16, "at 10° from the normal to the ab plane": "over 50"}, "hole_density_of_states_mass_mₑ": 13, "effective_density_of_valence_states_at_300_K_per_cm3": 1.1e+21, "valence_top_at": "zone-boundary point k = (0.5, 0, −0.5)", "distance_to_the_next_valence_band_of_its_spin_eV": 0.0}, "structure": {"cell": {"a": 8.03, "b": 12.109, "c": 9.255, "beta": 123.43}, "sites": [["Cu", "4e", 0.0679, 0.1069, 0.0952], ["Cu", "4e", 0.1767, 0.0361, 0.7889], ["C", "4e", 0.0621, 0.6682, 0.0554], ["C", "4e", 0.1517, 0.2391, 0.404], ["O", "4e", 0.0037, 0.5411, 0.6308], ["O", "4e", 0.3274, 0.055, 0.6838], ["O", "4e", 0.359, 0.5885, 0.5398], ["O", "4e", 0.3844, 0.6153, 0.8121], ["O", "4e", 0.3964, 0.0703, 0.2162], ["N", "4e", 0.0585, 0.6049, 0.1709], ["N", "4e", 0.0699, 0.2474, 0.9967], ["N", "4e", 0.0793, 0.1526, 0.3018], ["N", "4e", 0.1708, 0.6507, 0.9857], ["N", "4e", 0.2895, 0.1872, 0.9123], ["H", "4e", 0.1324, 0.5751, 0.7201], ["H", "4e", 0.216, 0.721, 0.9574], ["H", "4e", 0.2822, 0.5947, 0.0499], ["H", "4e", 0.3702, 0.2216, 0.8695], ["H", "4e", 0.3838, 0.1588, 0.0369], ["S", "4e", 0.4479, 0.5482, 0.7189]], "relaxed_in": "r²SCAN+rVV10", "starting_structure": "a measured one from the Crystallography Open Database"}, "ground_state": {"method": "r²SCAN+rVV10", "program": "dft", "energy_above_hull_meV_per_atom": 139, "magnetic_order": "antiferromagnetic"}, "notes_on_the_results": {"notes": ["Holes, whose edge lies at the zone-boundary point k = (0.5, 0, −0.5): 8.28 mₑ at 10° from a, 15.5 along b and 51 at 10° from the normal to the ab plane, with a harmonic mean of 14.6. Their density-of-states mass, with all bands and valleys, is 12.7 mₑ. At the edge's own wavevector, the next band of its spin lies 0.07 eV lower. Among the states within 0.1 eV of the edge, that vertical distance falls to zero.", "HSE06 puts the conduction bottom at zone-boundary point k = (0, 0, 0.5), so the electrons' masses may differ from these.", "HSE06 puts the valence top at zone-boundary point k = (0.5, 0, 0), so the holes' masses may differ from these.", "The gap of these bands, 1.36 eV, is well under HSE06's, 3.26, but HSE06 can overstate the gaps of such compounds, so either may be the nearer."], "on_the_method": {"known_error": "We have no test on magnets or on bands as narrow as its electrons' and holes', whose masses depend strongly on the functional, and whose real carriers often hop as small polarons."}}, "run_times": {"this_property": ["r²SCAN+rVV10 single point with band energies, 8 runs (80 atoms, 48 k-points, spin-polarised): from 69 s (bands at 21 k-points) to 11 min (bands at 169 k-points) on 16 vCPUs, summing to 41 min.", "BoltzTraP2, band interpolation and Boltzmann transport (80 atoms, 24 bands, 182 irreducible k-points): 5 s on 4 vCPUs (AMD EPYC).", "Together these used 11 vCPU-hours."]}}